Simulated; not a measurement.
{"formula": "CmH2Br", "space_group": "R-3m", "property": "band gap", "method": {"name": "HSE06, without phonons or spin–orbit coupling, but for the values that name the coupling", "program": "dft", "known_error": "We have no test on such magnets, and in our tests on four magnetic dioxides of actinides HSE06 missed the measured gap by 0.3 eV on average."}, "notes": ["Whether the gap is direct is judged in the zone of the magnetic cell, which is twice as large as the crystal's primitive cell and folds its bands.", "That is with the moments along c, and is only an estimate, since a magnet's band edges may be other states in the two methods.", "The remaining notes are on the crystal's structure and ground state.", "Nearly all the compounds of Cm from which the hull is built are copies of like elements' compounds, so a missing competing phase is likelier than usual.", "r²SCAN+rVV10 can choose the wrong magnetic order, or give one to a crystal that really has none."], "values": {"band_gap_eV": 2.65, "gap_type": "indirect", "least_direct_gap_eV": 3.05, "band_gap_with_spin_orbit_eV": 2.57}, "structure": {"cell": {"a": 3.836, "c": 31.094}, "sites": [["Cm", "6c", 0, 0, 0.114], ["H", "6c", 0, 0, 0.187], ["H", "6c", 0, 0, 0.4542], ["Br", "6c", 0, 0, 0.2827]], "relaxed_in": "r²SCAN+rVV10", "starting_structure": "a guess, made by putting other elements into another crystal's structure, with its cell estimated from like compounds, by learned potentials and a fit to DFT's volumes"}, "ground_state": {"method": "r²SCAN+rVV10", "program": "dft", "energy_above_hull_meV_per_atom": 0, "band_gap_eV": 1.95, "band_gap_with_spin_orbit_eV": 1.86, "magnetic_order": "antiferromagnetic"}, "notes_on_the_results": {"notes": ["The gap with spin–orbit coupling is HSE06's, less the 0.08 eV that the coupling takes from the gap in r²SCAN+rVV10 on this structure."]}, "run_times": {"this_property": ["HSE06 single point with band energies (16 atoms, 36 k-points, bands at 4 k-points, spin-polarised): 3.3 min on 16 vCPUs (Intel Xeon)."]}}